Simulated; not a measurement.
{"formula": "BaMg(SO4)2", "space_group": "R-3", "property": "band gap under pressure", "method": {"name": "r²SCAN, from cells of slightly less and more volume with the shape and atoms relaxed, at 0 K", "program": "dft", "known_error": "In our tests of r²SCAN on nine mostly stiff crystals without moments, the gap's dE/d ln V was on average 1.0 eV from the measured one and its dE/dP 7 meV per GPa, though a soft crystal's error per GPa can be many times that."}, "notes": ["The remaining notes are on the crystal's structure and ground state.", "The gap in r²SCAN is typically 20 to 30% too narrow, by our tests."], "structure": {"cell": {"a": 4.903, "c": 21.958}, "sites": [["Ba", "3a", 0, 0, 0], ["Mg", "3b", 0, 0, 0.5], ["S", "6c", 0, 0, 0.2431], ["O", "6c", 0, 0, 0.3109], ["O", "18f", 0.0249, 0.2986, 0.2227]], "relaxed_in": "r²SCAN", "starting_structure": "a calculated one from the Alexandria database"}, "values": {"gap_slope_with_pressure_meV_per_GPa": 105, "gap_slope_with_log_volume_eV": -5.9, "least_direct_gap_slope_with_log_volume_eV": -5.47, "hydrostatic_bulk_modulus_GPa": 56.3}, "ground_state": {"method": "r²SCAN", "program": "dft", "energy_above_hull_meV_per_atom": 5, "band_gap_eV": 7.01, "magnetic_order": "none"}, "notes_on_the_results": {"notes": ["With 2% less and more volume (steps of 0.02 in ln V), and the shape and atoms relaxed, the pressure changes by +1.19 and −1.06 GPa, which is a bulk modulus of 56.3 GPa. Each 1% of volume changes a by 0.22% and c by 0.56%.", "The r²SCAN gap changes by +118 meV when squeezed and by −118 meV when stretched, so dE/d ln V is −5.90 eV and dE/dP is 104.9 meV per GPa.", "The least direct gap changes by +109 meV when squeezed and by −110 meV when stretched, so its dE/d ln V is −5.47 eV and its dE/dP is 97.3 meV per GPa."]}, "run_times": {"this_property": ["r²SCAN relaxation in a fixed cell, 7 runs (12 atoms, 256 k-points): from 7 s (4 steps) to 14 s (5 steps) on 16 vCPUs (AMD EPYC), summing to 70 s.", "r²SCAN single point with band energies, 3 runs (12 atoms): from 10 s (81 k-points, bands at 50 k-points) to 10 s (64 k-points, bands at 32 k-points) on 4 vCPUs (AMD EPYC), summing to 30 s.", "Together these used 21 vCPU-minutes."]}}